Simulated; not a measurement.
{"formula": "Sr5Co3F19", "space_group": "Cc", "property": "orbital make-up of the electronic states", "method": {"name": "r²SCAN+U (U = 2.3 eV on Co), with Löwdin's projections of the states", "program": "our DFT code", "known_error": "In our tests on eleven compounds of Cr to Ni, VASP's U, which acts on other orbitals than our DFT code's, gave the d states 1 to 9 points more of the valence edge, in one made the lowest empty state another band's, and moved the d states' centre up by up to 0.4 eV and the anion's p down by up to 0.6 in the five where those were compared, while another choice of orbitals often changes a share by 10 to 60% of itself."}, "notes": ["Our DFT code projects the states on free atoms' orbitals, made orthogonal by Löwdin's method, and our own script averages over energy, so counts and shares are approximate.", "A shell's centre is the mean energy of the middle 80% of its filled states, over all its element's atoms, and its marks are the means around their 10% and 90% points. Its count includes its share of the bonds, so a formally empty shell has one too.", "What a shell has below the lowest energy that is counted, as in the 2s bands of N, O and F, is left out, so its count can be short.", "Energies are from the valence-band top, and states are counted down to −12 eV. A shell may have gaps between its marks, so its centre is a mean and needn't be a level. Weight in a distant band can pull a mark far out, and the centre too.", "The U lowers the filled states of the shell that it acts on and raises the empty ones, so these figures depend on its size.", "The shares of the highest filled and the lowest empty state are means over any states that are degenerate with them. Those within 0.3 eV can differ, since a flatter band nearby can outweigh that state.", "The rest of the states lies in shells that aren't named, such as most elements' outer s, or in no orbital, as between the atoms. Most metals' empty p shells aren't projected on, so their neighbours' counts and shares take in part of that weight.", "The empty d shell of Sr is projected on for the shares, and not for the counts.", "The d shell of Sr is wide enough to take in part of the neighbours' states, so its weight in the filled states can be too high.", "The remaining notes are on the crystal's structure and ground state.", "In our tests on five chlorides and bromides, the gap in r²SCAN with a U was up to 1.5 eV too narrow. We have tested no fluoride, whose gap may be several eV too narrow.", "r²SCAN+U can choose the wrong magnetic order, or give one to a crystal that really has none.", "With a U, an order of the d orbitals can distort a crystal far more than it really does."], "caution": "The crystal's structure or ground state is in some doubt; see the notes after the results.", "values": {"filled_shells": {"Co 3d": {"electrons_per_atom": 6.6, "centre_eV": -4.45, "lower_mark_eV": -6.6, "upper_mark_eV": -0.6}, "F 2p": {"electrons_per_atom": 5.7, "centre_eV": -2.04, "lower_mark_eV": -3.9, "upper_mark_eV": -0.7}}, "shares_within_0.3_eV_of_the_valence_band_top_percent": {"F 2p": 75, "Co 3d": 23, "Sr 4d": 1, "the rest": 1}, "shares_within_0.3_eV_of_the_conduction_band_bottom_percent": {"Co 3d": 88, "F 2p": 12}, "shares_of_the_highest_filled_state_percent": {"F 2p": 51, "Co 3d": 47, "Sr 4d": 1, "the rest": 1}, "shares_of_the_lowest_empty_state_percent": {"Co 3d": 88, "F 2p": 11}}, "structure": {"cell": {"a": 15.747, "b": 14.114, "c": 7.254, "beta": 114.86}, "sites": [["Sr", "4a", 0, 0.027, 0], ["Sr", "4a", 0.0549, 0.2664, 0.7267], ["Sr", "4a", 0.2158, 0.4339, 0.4056], ["Sr", "4a", 0.2552, 0.0653, 0.9484], ["Sr", "4a", 0.4106, 0.2216, 0.5871], ["Co", "4a", 0.1521, 0.1721, 0.3419], ["Co", "4a", 0.3223, 0.3364, 0.0079], ["Co", "4a", 0.4815, 0.0017, 0.4823], ["F", "4a", 0.0325, 0.3845, 0.9634], ["F", "4a", 0.0551, 0.205, 0.0706], ["F", "4a", 0.0578, 0.0968, 0.3547], ["F", "4a", 0.0888, 0.0962, 0.7743], ["F", "4a", 0.1024, 0.4498, 0.6381], ["F", "4a", 0.1043, 0.279, 0.4402], ["F", "4a", 0.176, 0.0658, 0.1951], ["F", "4a", 0.2298, 0.2388, 0.888], ["F", "4a", 0.2309, 0.4035, 0.0758], ["F", "4a", 0.2427, 0.2524, 0.3433], ["F", "4a", 0.2479, 0.1114, 0.5871], ["F", "4a", 0.2817, 0.4184, 0.7822], ["F", "4a", 0.3578, 0.0561, 0.3429], ["F", "4a", 0.3737, 0.383, 0.5134], ["F", "4a", 0.3884, 0.2552, 0.2272], ["F", "4a", 0.4081, 0.4366, 0.1458], ["F", "4a", 0.4131, 0.2867, 0.9069], ["F", "4a", 0.4251, 0.1057, 0.0208], ["F", "4a", 0.4803, 0.0561, 0.736]], "relaxed_in": "r²SCAN+U (U = 2.3 eV on Co)", "starting_structure": "a calculated one from the Materials Cloud three-dimensional crystals database, as copied in the data set Massive Atomic Diversity"}, "ground_state": {"method": "r²SCAN+U", "program": "our DFT code", "energy_above_hull_meV_per_atom": 0, "magnetic_order": "antiferromagnetic"}, "notes_on_the_results": {"notes": ["The remaining notes are on the crystal's structure and ground state.", "The crystal's relaxation began in space group I4/m with 54 atoms in the primitive cell, and didn't keep that symmetry.", "The electrons with a U may settle in several states, and this is the lowest that a search found in this cell."]}, "run_times": {"this_property": ["Our DFT code, r²SCAN+U single point with density of states, 2 runs (54 atoms, 36 k-points, 324-point k-mesh for the density of states, spin-polarised): 31 to 36 min each on 16 vCPUs (Intel Xeon).", "Of these, the runs added for the analysis of the shells (methods run: r²SCAN+U) used 9.7 vCPU-hours.", "Of these, the runs added for the analysis of the band edges (methods run: r²SCAN+U) used 8.2 vCPU-hours.", "A calculation may also rest on runs that weren't added for it."]}}